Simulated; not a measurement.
{"material": "amorphous SiO₂/largely crystalline HfO₂ with an oxide layer of 50% Al and 50% Ca", "family": "dipole layers between amorphous silica and largely crystalline hafnia", "design": {"dopant": "Ca", "codopant": "Al", "share": 50}, "added_cations_1e14_per_cm2": {"Al": 3.63, "Ca": 3.63}, "method": "Learned potentials made this structure. NEP89 quenched the two films, and PET-MAD relaxed them, and then, with every mass set to 25 u, melted the middle of the stack at 5000 K, held it at 3200 K for 4.5 ps, cooled it to 1400 K in 9 ps and then to 100 K, and relaxed it. r²SCAN at 500 eV (PAW, Γ point, dipole correction) then relaxed it for up to 12 steps, towards 0.12 eV/Å. Atoms tagged 0 stayed where the potentials put them, and those tagged 2 moved as one body. The undoped stacks' and crystalline oxides' values were calculated beforehand in the DFT code, with the same PAW files. A threshold shift is the vacuum step of a blank, which is the same stack with a layer of HfO₂, less this stack's.", "check_against_measurements": "This method missed its check: for six elements, differences between mean shifts were 0.32 V off, where 0.25 was allowed and predicting no change gives 0.44. That supports a large change's direction, and not its size. The other quantities are unchecked. Measured with Al alone, in other stacks: +40 mV for each 10¹⁴/cm² (Suarez-Segovia et al., IEEE Electron Device Letters), and +0.12 V for 0.56 nm of its oxide (Zheng et al., IEEE Transactions on Electron Devices, 2022). No measured shift was compared for Ca.", "limits": "There is no silicon channel, gate metal or fixed charge, and the layer was put at the interface by hand. The potentials have no explicit long-range electrostatics. PET-MAD's energies favour large dipoles more than r²SCAN's do, so it probably exaggerates differences between layers. The slab's free faces can set its gap. The melt's height is fixed by an assumed volume for each oxide, which the added thickness mostly repeats.", "note": "This is one small glass. Its step scatters from glass to glass by 0.6 to 1.2 V, depending on the layer, so only the mean of many is a prediction. A state's shares are as the DFT code divides it among the atoms, and another division would give other shares.", "zero_of_the_shifts": "The blank only adds HfO₂ to HfO₂, which should shift nothing, yet its vacuum step lies 0.26 ± 0.05 V from that of the stack with no layer, for an unknown cause. So the zero of these shifts is unsure by about that much, and those from the blank were mostly more negative than the measured ones.", "threshold_shift_of_all_cells_V": {"mean": -0.407, "standard_error": 0.08, "cells": 128, "mean_from_the_stack_with_no_layer": -0.143}, "r2SCAN": {"vacuum_step_hafnia_less_silica_eV": -1.618, "slab_gap_eV": 4.067, "highest_filled_state_shares": {"O": 0.94, "Si": 0.05, "Hf": 0.0, "Ca": 0.02, "Al": 0.0}, "lowest_empty_state_shares": {"O": 0.4, "Si": 0.0, "Hf": 0.59, "Ca": 0.0, "Al": 0.0}, "threshold_shift_V": -0.173, "largest_force_left_eV_per_angstrom": 0.054, "dopants": {"Al": {"effective_coordination_number": 3.93, "oxygen_bond_angstrom": 1.765, "share_of_its_oxygens_on_Si": 0.15, "share_of_its_oxygens_on_Hf": 0.62}, "Ca": {"effective_coordination_number": 4.1, "oxygen_bond_angstrom": 2.313, "share_of_its_oxygens_on_Si": 0.38, "share_of_its_oxygens_on_Hf": 0.5}}, "Si_O_Si_bridges": 45, "oxygens_on_one_Si": 6, "O_O_bonds": 0}, "structure_from_the_learned_potentials": {"cell_angstrom": [10.5, 10.5, 29.0], "elements": "O O Si O Si O Si O O O O Si O Si O O Si O O O O O O Si O O O O Si O O O Si Si Si O O Si O O Si O Si O O Si Si O O Si O Si Si O Si Si O O O O O O O O O O O Si O O Si Si Hf O O Hf O Hf Hf O O O O O O Hf O Hf O O O O O Hf Hf O Hf Hf O O Hf Hf O O Hf Hf Hf O O Hf O Hf O O O O O O Hf Hf O O O Hf O Hf O O O O O O O O O O O O Hf O O O Hf Hf Ca O Ca Al O O O O Ca O O O Al O Al O Ca Al", "tags": "111000110001001010101111110011110111101001001100010100001011100110110101222222112212222211212222122111211211212111222212121211211121111121121121111111111111111111", "positions_angstrom": [[7.643, 2.715, 10.527], [3.262, 6.282, 9.703], [0.353, 6.346, 11.115], [10.055, 2.446, 9.197], [4.059, 4.326, 6.247], [10.076, 6.903, 8.039], [3.18, 6.73, 11.269], [0.25, 10.346, 12.573], [9.13, 8.247, 6.16], [6.52, 6.773, 8.002], [8.006, 0.011, 6.092], [4.595, 9.166, 10.741], [5.602, 4.932, 6.181], [1.937, 6.441, 5.939], [0.887, 7.424, 9.996], [5.473, 0.71, 6.829], [5.933, 5.564, 12.17], [7.048, 4.171, 8.234], [7.082, 6.729, 12.271], [9.766, 10.467, 7.945], [9.154, 0.248, 10.337], [5.583, 8.048, 10.129], [4.566, 10.304, 9.61], [4.071, 1.342, 9.497], [5.275, 2.454, 9.367], [9.706, 6.978, 12.061], [3.003, 5.303, 5.401], [2.064, 6.485, 7.564], [9.313, 10.42, 11.931], [5.956, 4.811, 13.627], [1.347, 4.312, 8.909], [4.446, 6.204, 12.108], [3.913, 1.186, 6.673], [8.263, 7.622, 11.604], [6.498, 3.523, 9.673], [5.136, 9.842, 12.092], [1.777, 6.142, 11.906], [9.46, 9.825, 6.455], [6.112, 4.703, 10.769], [7.665, 1.368, 8.287], [1.809, 9.397, 6.196], [8.095, 7.664, 9.982], [6.841, 5.403, 7.178], [6.835, 9.361, 8.205], [8.345, 9.102, 12.208], [0.306, 3.636, 9.947], [6.793, 7.977, 9.061], [0.389, 10.054, 5.671], [3.007, 0.001, 5.964], [5.35, 0.616, 13.082], [3.948, 2.685, 5.955], [2.873, 4.812, 9.133], [1.074, 7.456, 8.4], [0.328, 6.162, 5.634], [9.141, 1.09, 8.961], [9.542, 6.713, 6.512], [6.3, 10.364, 14.17], [3.537, 4.511, 7.728], [3.348, 3.965, 10.442], [8.462, 1.125, 12.615], [10.12, 4.988, 10.565], [3.166, 1.264, 8.119], [1.465, 8.93, 7.759], [1.025, 2.896, 11.188], [3.265, 8.367, 11.233], [2.218, 7.992, 5.434], [2.77, 3.121, 13.008], [7.597, 2.372, 12.129], [8.254, 5.712, 6.399], [3.223, 1.512, 10.869], [6.946, 0.243, 7.335], [2.629, 2.927, 11.459], [9.86, 8.848, 23.162], [2.857, 2.35, 21.593], [8.105, 4.754, 23.588], [8.109, 0.94, 22.073], [9.855, 2.352, 21.59], [4.608, 0.94, 22.076], [4.742, 5.112, 17.984], [8.155, 1.186, 19.87], [2.857, 7.598, 21.576], [1.108, 9.992, 23.594], [6.343, 6.443, 17.852], [8.111, 9.996, 23.594], [9.859, 5.071, 21.774], [6.359, 8.849, 23.166], [6.357, 10.325, 21.784], [1.11, 6.186, 22.056], [9.256, 6.669, 17.622], [6.405, 3.868, 17.777], [4.605, 9.996, 23.599], [7.992, 8.854, 19.298], [9.864, 7.598, 21.574], [2.859, 3.604, 23.174], [6.358, 3.607, 23.17], [8.106, 2.31, 23.546], [2.679, 2.607, 19.587], [9.857, 3.604, 23.172], [9.86, 10.325, 21.778], [8.096, 6.32, 19.899], [6.495, 0.751, 15.934], [6.351, 2.535, 19.407], [4.61, 2.308, 23.55], [8.118, 3.684, 19.623], [6.378, 7.644, 19.473], [1.108, 0.939, 22.072], [8.077, 5.027, 18.054], [1.112, 1.324, 20.059], [1.108, 7.55, 23.532], [9.745, 7.546, 19.32], [1.109, 4.748, 23.59], [2.402, 6.159, 15.924], [10.186, 1.387, 17.947], [3.42, 7.088, 14.668], [6.358, 5.072, 21.768], [8.111, 7.556, 23.528], [6.354, 2.351, 21.589], [2.86, 5.068, 21.776], [2.994, 7.649, 19.437], [8.109, 6.189, 22.054], [6.482, 2.612, 15.228], [4.61, 4.753, 23.59], [1.204, 3.864, 19.499], [2.858, 8.847, 23.164], [1.118, 6.907, 19.814], [10.032, 2.76, 19.477], [1.104, 2.305, 23.547], [4.512, 1.198, 19.943], [2.531, 9.282, 18.305], [8.14, 3.591, 12.999], [6.36, 7.601, 21.576], [4.827, 8.915, 19.279], [4.464, 3.683, 19.372], [3.208, 6.554, 17.81], [2.706, 1.608, 17.787], [4.828, 10.13, 16.43], [4.612, 7.555, 23.528], [3.766, 4.564, 16.336], [8.731, 10.49, 18.318], [2.858, 10.323, 21.78], [10.33, 9.202, 18.268], [8.151, 10.37, 16.469], [4.609, 6.187, 22.055], [4.192, 0.067, 18.241], [1.465, 1.189, 13.8], [1.386, 10.493, 15.992], [4.158, 9.075, 14.529], [7.328, 3.989, 14.475], [8.485, 4.714, 15.613], [3.966, 0.887, 13.873], [4.643, 6.389, 19.924], [9.756, 3.942, 17.703], [9.696, 6.943, 15.415], [0.621, 2.569, 15.605], [0.674, 5.289, 15.353], [6.002, 1.95, 12.417], [10.182, 3.998, 15.973], [1.112, 7.718, 16.262], [1.118, 1.477, 16.86], [6.198, 1.079, 18.015], [4.341, 3.345, 14.477], [1.21, 9.188, 17.113]]}, "structure_after_r2SCAN": {"cell_angstrom": [10.5, 10.5, 29.0], "elements": "O O Si O Si O Si O O O O Si O Si O O Si O O O O O O Si O O O O Si O O O Si Si Si O O Si O O Si O Si O O Si Si O O Si O Si Si O Si Si O O O O O O O O O O O Si O O Si Si Hf O O Hf O Hf Hf O O O O O O Hf O Hf O O O O O Hf Hf O Hf Hf O O Hf Hf O O Hf Hf Hf O O Hf O Hf O O O O O O Hf Hf O O O Hf O Hf O O O O O O O O O O O O Hf O O O Hf Hf Ca O Ca Al O O O O Ca O O O Al O Al O Ca Al", "tags": "111000110001001010101111110011110111101001001100010100001011100110110101222222112212222211212222122111211211212111222212121211211121111121121121111111111111111111", "positions_angstrom": [[7.65, 2.75, 10.521], [3.256, 6.304, 9.692], [0.354, 6.363, 11.115], [10.055, 2.446, 9.197], [4.059, 4.326, 6.247], [10.076, 6.903, 8.039], [3.174, 6.767, 11.255], [0.224, 10.357, 12.589], [9.13, 8.247, 6.16], [6.52, 6.773, 8.002], [8.006, 0.011, 6.092], [4.609, 9.192, 10.74], [5.602, 4.932, 6.181], [1.937, 6.441, 5.939], [0.88, 7.437, 9.993], [5.473, 0.71, 6.829], [5.925, 5.605, 12.134], [7.048, 4.171, 8.234], [7.087, 6.754, 12.242], [9.766, 10.467, 7.945], [9.15, 0.256, 10.338], [5.594, 8.064, 10.14], [4.591, 10.326, 9.607], [4.079, 1.356, 9.49], [5.277, 2.472, 9.356], [9.71, 7.019, 12.049], [3.003, 5.303, 5.401], [2.064, 6.485, 7.564], [9.295, 10.445, 11.933], [5.954, 4.868, 13.596], [1.344, 4.321, 8.913], [4.443, 6.242, 12.084], [3.913, 1.186, 6.673], [8.266, 7.651, 11.588], [6.495, 3.54, 9.668], [5.137, 9.882, 12.093], [1.779, 6.173, 11.904], [9.46, 9.825, 6.455], [6.1, 4.73, 10.748], [7.665, 1.368, 8.287], [1.809, 9.397, 6.196], [8.109, 7.68, 9.968], [6.841, 5.403, 7.178], [6.835, 9.361, 8.205], [8.319, 9.13, 12.2], [0.3, 3.643, 9.949], [6.793, 7.977, 9.061], [0.389, 10.054, 5.671], [3.007, 0.001, 5.964], [5.354, 0.673, 13.065], [3.948, 2.685, 5.955], [2.868, 4.831, 9.126], [1.074, 7.456, 8.4], [0.328, 6.162, 5.634], [9.141, 1.09, 8.961], [9.542, 6.713, 6.512], [6.323, 10.45, 14.159], [3.537, 4.511, 7.728], [3.347, 3.994, 10.439], [8.465, 1.168, 12.605], [10.126, 4.996, 10.581], [3.166, 1.264, 8.119], [1.465, 8.93, 7.759], [1.034, 2.904, 11.183], [3.265, 8.401, 11.201], [2.218, 7.992, 5.434], [2.774, 3.153, 12.997], [7.602, 2.416, 12.122], [8.254, 5.712, 6.399], [3.234, 1.536, 10.861], [6.946, 0.243, 7.335], [2.638, 2.948, 11.448], [9.901, 9.135, 23.113], [2.898, 2.638, 21.544], [8.147, 5.042, 23.54], [8.15, 1.228, 22.025], [9.896, 2.64, 21.542], [4.649, 1.228, 22.028], [4.779, 5.344, 17.939], [8.192, 1.445, 19.826], [2.898, 7.886, 21.528], [1.15, 10.28, 23.545], [6.376, 6.684, 17.798], [8.153, 10.284, 23.546], [9.9, 5.358, 21.725], [6.4, 9.137, 23.117], [6.398, 10.612, 21.736], [1.151, 6.473, 22.008], [9.293, 6.894, 17.569], [6.439, 4.092, 17.738], [4.646, 10.283, 23.551], [8.021, 9.094, 19.244], [9.905, 7.886, 21.525], [2.9, 3.891, 23.126], [6.399, 3.894, 23.121], [8.147, 2.598, 23.497], [2.715, 2.855, 19.526], [9.898, 3.892, 23.124], [9.901, 10.612, 21.729], [8.128, 6.575, 19.852], [6.53, 0.879, 15.903], [6.389, 2.77, 19.352], [4.651, 2.596, 23.501], [8.153, 3.942, 19.586], [6.413, 7.884, 19.42], [1.15, 1.227, 22.024], [8.104, 5.26, 18.013], [1.151, 1.586, 20.007], [1.149, 7.837, 23.484], [9.777, 7.785, 19.257], [1.15, 5.036, 23.541], [2.41, 6.327, 15.904], [10.209, 1.626, 17.905], [3.432, 7.201, 14.622], [6.4, 5.359, 21.72], [8.152, 7.844, 23.479], [6.395, 2.639, 21.541], [2.901, 5.356, 21.727], [3.032, 7.884, 19.38], [8.15, 6.477, 22.006], [6.495, 2.734, 15.214], [4.651, 5.04, 23.542], [1.245, 4.112, 19.407], [2.899, 9.134, 23.116], [1.154, 7.16, 19.769], [10.067, 3.012, 19.422], [1.145, 2.593, 23.498], [4.554, 1.45, 19.89], [2.559, 9.515, 18.266], [8.154, 3.636, 12.988], [6.401, 7.889, 21.527], [4.864, 9.152, 19.226], [4.494, 3.934, 19.332], [3.243, 6.775, 17.767], [2.734, 1.834, 17.727], [4.86, 10.294, 16.418], [4.653, 7.843, 23.479], [3.789, 4.741, 16.321], [8.758, 10.727, 18.278], [2.899, 10.611, 21.732], [10.362, 9.444, 18.239], [8.204, 10.538, 16.43], [4.65, 6.475, 22.006], [4.222, 0.294, 18.204], [1.406, 1.283, 13.774], [1.372, 10.706, 15.965], [4.213, 9.167, 14.554], [7.34, 4.093, 14.442], [8.49, 4.881, 15.547], [3.979, 0.951, 13.862], [4.688, 6.64, 19.879], [9.776, 4.168, 17.644], [9.74, 7.169, 15.352], [0.622, 2.769, 15.553], [0.675, 5.493, 15.305], [6.006, 2.004, 12.396], [10.183, 4.199, 15.909], [1.151, 7.918, 16.247], [1.14, 1.699, 16.818], [6.254, 1.294, 17.97], [4.324, 3.438, 14.484], [1.233, 9.4, 17.081]]}, "run_times": ["melt and quench of 2 cells with the learned potential PET-MAD, 64 runs (162 atoms): 1,917 to 4,628 s each on 4 vCPUs (AMD EPYC, Intel Xeon).", "r²SCAN relaxation, 128 runs (162 atoms): 103 to 1,247 s each on 16 vCPUs (AMD EPYC, Intel Xeon).", "HSE06 single point, 4 runs (162 atoms): 404 to 486 s each on 16 vCPUs (AMD EPYC)."]}